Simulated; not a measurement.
{"formula": "NaZn2(SeO3)2(OH)", "space_group": "Pnma", "property": "effective masses", "method": {"name": "r²SCAN without spin–orbit coupling or phonons, as the bare bands' conductivity masses, averaged over each edge's carriers at 300 K", "program": "The DFT code and BoltzTraP2 26.3.1", "known_error": "We have no test on bands as narrow as its holes', whose masses depend strongly on the functional, and whose real carriers often hop as small polarons, while in our tests the electrons' masses of 12 semiconductors were 8% off HSE06's."}, "notes": ["A carrier's mass is the harmonic mean over directions.", "The distance to the next band is the least at one k-point, among the states within 0.1 eV of the edge.", "The remaining notes are on the crystal's structure and ground state.", "The gap in r²SCAN is typically 20 to 30% too narrow, by our tests."], "values": {"electron_mass_mₑ": 1.4, "electron_masses_by_direction_mₑ": {"along b": 0.94, "along a": 1.3, "along c": 2.7}, "electron_density_of_states_mass_mₑ": 1.4, "effective_density_of_conduction_states_at_300_K_per_cm3": 4.3e+19, "conduction_bottom_at": "Γ", "distance_to_the_next_conduction_band_eV": 0.03, "hole_mass_mₑ": 4.6, "hole_masses_by_direction_mₑ": {"along c": 3.7, "along b": 4.4, "along a": 6.5}, "hole_density_of_states_mass_mₑ": 4.5, "effective_density_of_valence_states_at_300_K_per_cm3": 2.4e+20, "valence_top_at": "Γ", "distance_to_the_next_valence_band_eV": 0.0}, "structure": {"cell": {"a": 13.287, "b": 6.055, "c": 8.333}, "sites": [["Na", "4c", 0.2494, 0.25, 0.1269], ["Zn", "4a", 0, 0, 0], ["Zn", "4c", 0.3877, 0.25, 0.7874], ["H", "4c", 0.3417, 0.25, 0.4707], ["Se", "4c", 0.0269, 0.25, 0.3822], ["Se", "4c", 0.1707, 0.25, 0.774], ["O", "4c", 0.1096, 0.25, 0.9578], ["O", "4c", 0.4013, 0.25, 0.5369], ["O", "4c", 0.4113, 0.25, 0.0314], ["O", "8d", 0.0174, 0.0304, 0.2532], ["O", "8d", 0.245, 0.5417, 0.302]], "relaxed_in": "r²SCAN", "starting_structure": "a measured one from the Crystallography Open Database"}, "ground_state": {"method": "r²SCAN", "program": "dft", "energy_above_hull_meV_per_atom": 0, "magnetic_order": "none"}, "run_times": {"this_property": ["r²SCAN single point with band energies, 6 runs (52 atoms, 18 k-points): from 20 s (bands at 24 k-points) to 3.0 min (bands at 320 k-points) on 16 vCPUs (AMD EPYC), summing to 8.6 min.", "r²SCAN single point with band energies (52 atoms, 18 k-points, bands at 1 k-point): 27 s on 4 vCPUs (AMD EPYC).", "BoltzTraP2, band interpolation and Boltzmann transport (52 atoms, 14 bands, 391 irreducible k-points): 10 s on 4 vCPUs (AMD EPYC).", "Together these used 2.3 vCPU-hours."]}}